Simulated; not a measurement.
{"film": "amorphous Al₃O₃N", "guest": "Mn", "charge": "0", "method": "Plane-wave PAW DFT in our DFT code, at Γ, in fixed periodic cells with one added atom of the guest. Many starts were proposed by a learned potential, and r²SCAN found every structure here, with a cutoff of 330 eV, coarse grids and a held total spin. Energies are single points at those structures, with a free spin and the program's search for lower electronic states, in r²SCAN, r²SCAN+rVV10 and PBEsol at 570 eV, and in HSE06 and DD-PBE0 at 510 eV. (The cutoffs are smooth, and the program's warnings quote their upper ends, 10% higher.) Another method may prefer another site, spin or path than r²SCAN's. DD-PBE0 is PBE0 with 1/ε∞ of exact exchange, here 0.31. A full shell with a wide gap was tested for a magnetic state only in r²SCAN. There is no spin–orbit coupling, and no thermal or zero-point term. A cell's highest filled and lowest empty Kohn–Sham levels are given where they lie at the guest, shifted for its images, which can put them outside the gap.", "cells": "The film is modelled by 6 periodic cells, with no surface, which were chosen from 12 for a low energy and a wide gap. First the learned potential PET-MAD-S 1.6 quenched them from the melt at a median rate of about 60 K/ps, with springs to keep hot anions from pairing. r²SCAN, in an earlier build of our DFT code, then aged each by keeping whichever of over 100 local disturbances lowered it, and r²SCAN+rVV10 relaxed it to zero stress. This record uses 2 of them.", "check_against_measurements": "This film and charge haven't been checked. In the method's main check, which it missed, singly charged ions' barriers in SiO₂ and As₂Se₃ were about a quarter too low. Six looser comparisons were from 56% too low to 31% too high, and four disputed or doubtful measurements were missed by factors of 2 to 9.", "known_errors": "Cells' barriers scatter by a median 21% of their mean. A missed chain leaves a barrier too high, and a missed site too low. Searched twice as hard from another seed, 11 barriers under 2.8 eV moved by a mean of 7% (37% at worst). Higher ones are usually too high: 11 moved by a mean of 12% (39% at worst), mostly downwards. The RPA, at r²SCAN's structures, differed from 113 full shells' barriers by a mean of 4%, and VASP's r²SCAN from 14 barriers by 1%. In cells four times as large, 9 barriers at charge +1 moved by a mean of 1.4%, and 3 other saddles weren't found again. Real films have rarer and deeper traps, and other defects, than a few small cells do.", "film_alone": {"atoms_in_a_cell": {"Al": 48, "N": 16, "O": 48}, "density_g_per_cm3": 3.19, "r²SCAN_permittivity_at_Γ_as_a_median_of_three_cells": {"static": 8.93, "optical": 3.19}, "gap_at_Γ_eV": {"r²SCAN": 3.8, "r²SCAN+rVV10": 3.74, "PBEsol": 3.14, "HSE06": 4.7, "DD-PBE0": 5.99}}, "definitions": "A cell's barrier is the highest top on the lowest chain of hops found that takes the guest from its lowest site to a site at least 10 Å away, and counts from the lowest site. The search, in r²SCAN, pulled the guest from the low sites in many directions, ran elastic bands between some of them, converged the saddles that mattered, and relaxed to both sides of each. The other methods were run only at the first site and r²SCAN's one or two highest tops, so they can miss their own highest. It's that atom's own barrier, with no field and no other defect. The charge is the whole cell's, and the barrier has no correction for its images. The film's strain energy is that of its atoms as they stand, with the guest taken away, over the untouched film. Its lasting change compares the last site with the first, each emptied and relaxed. Two of the film's atoms count as bonded up to 0.33 Å over their covalent radii's sum, unless both are Si, Ge, B or P and they share two or more N, O or C neighbours. A bond is listed as broken or made only if their distance also changes by over 0.5 Å, and a metal's contacts with metals, Si or Ge aren't listed.", "this_charge's_mean_energy_over_the_stablest_at_mid-gap_eV": {"r²SCAN": 1.66, "HSE06": 2.2}, "mean_barrier_eV": {"r²SCAN": 2.58, "r²SCAN+rVV10": 2.62, "PBEsol": 2.38, "HSE06": 2.71, "DD-PBE0": 2.86}, "methods_spread_percent_of_r²SCAN's": 19, "methods_agree_on_the_cells'_order": true, "rates": {"about": "log₁₀ of the rate a second of such a move, from each method's mean barrier, with an assumed prefactor of 10¹³ a second, no field, and the film and the charge unchanged. An error of 0.2 eV is 1.5 powers of ten at 400 °C.", "100 °C": {"r²SCAN": -21.8, "r²SCAN+rVV10": -22.4, "PBEsol": -19.1, "HSE06": -23.6, "DD-PBE0": -25.6, "r²SCAN's_slowest_and_fastest_cells": [-28.8, -15.0]}, "400 °C": {"r²SCAN": -6.3, "r²SCAN+rVV10": -6.6, "PBEsol": -4.8, "HSE06": -7.3, "DD-PBE0": -8.4, "r²SCAN's_slowest_and_fastest_cells": [-10.2, -2.5]}}, "by_cell": {"cell 1": {"search": "12 paths that a learned potential proposed, 269 pulls and 12 bands met 90 sites and 43 converged saddles, in 10,085 force calls, of which the last 4,853 gained little or nothing.", "barrier_eV": {"r²SCAN": 3.1, "r²SCAN+rVV10": 3.15, "PBEsol": 2.86, "HSE06": 3.06, "DD-PBE0": 3.09}, "r²SCAN": {"lowest_site": {"film's_bonds_changed": {"broken": {"Al–N": 2, "Al–O": 1}, "made": {"Al–O": 2}}, "neighbours_Å": "N 2.02, O 2.12, O 2.25, Al 2.71", "guest's_Bader_charge_e": 0.96, "cell's_moment_μB": 5.0, "guest's_Hirshfeld_moment_μB": 4.47, "highest_filled_level": {"over_the_film's_valence_edge_eV": 2.13, "share_on_the_guest": 0.27}, "film's_strain_energy_eV": 4.33, "atoms_within_3.6_Å_of_the_guest_xyz": "N -0.01 1.86 0.78; O -1.50 -0.45 -1.44; O -1.14 -1.06 1.62; Al 2.32 -0.56 -1.28; Al -0.26 -0.64 -2.70; Al -0.45 -2.69 1.26; O 1.11 -2.06 1.90; Al 0.22 -0.72 2.94; O 1.33 0.13 -2.72; O 1.58 0.50 2.56; Al 1.41 2.12 1.86; O 2.62 1.51 -0.96; Al -1.28 2.05 2.13; Al 0.11 3.27 -0.35; O -2.72 1.18 1.48; O -0.30 -3.34 -0.41; Al -2.95 -0.61 1.70"}, "highest_top": {"distance_from_the_lowest_site_Å": 6.7, "film's_bonds_changed_since_then": {"broken": {"Al–O": 4}, "made": {"Al–N": 3, "Al–O": 1}}, "neighbours_Å": "O 2.01, O 2.15, Al 2.42, N 2.60", "guest's_Bader_charge_e": 0.44, "cell's_moment_μB": 5.0, "guest's_Hirshfeld_moment_μB": 4.32, "highest_filled_level": {"over_the_film's_valence_edge_eV": 2.87, "share_on_the_guest": 0.29}, "film's_strain_energy_eV": 3.94, "atoms_within_3.6_Å_of_the_guest_xyz": "O 0.13 -1.88 0.69; O -0.95 1.93 0.06; Al 0.67 0.38 -2.30; N -0.86 0.40 2.42; Al -0.30 2.01 1.67; Al -0.96 -1.45 1.97; O 2.17 1.25 -1.61; O -0.89 -0.53 -2.91; O 3.02 -0.24 0.61; O 1.53 2.27 1.48; O 1.49 -1.31 -2.43; Al -0.99 2.64 -1.55; Al -2.52 -0.08 -2.20; Al -0.16 -2.09 -2.65; O -2.47 -2.05 1.35; O -2.86 -1.66 -1.29"}, "hops": [{"top_eV": 2.69, "neighbours_at_the_top_Å": "N 1.95, N 2.17, O 2.18, Al 2.40", "next_site_eV": 2.23, "neighbours_there_Å": "N 1.96, O 2.08, N 2.16, Al 2.36, N 2.52", "guest_moves_Å": 4.0, "film's_largest_move_Å": 1.9, "lesser_sites_passed": 2}, {"top_eV": 2.69, "neighbours_at_the_top_Å": "N 1.89, O 2.16, N 2.24, N 2.34, Al 2.53, Al 2.63, Al 2.67", "next_site_eV": 1.77, "neighbours_there_Å": "O 2.13, N 2.23, N 2.24, O 2.38, O 2.55, Al 2.61, Al 2.63, Al 2.95", "guest_moves_Å": 2.7, "film's_largest_move_Å": 1.2, "lesser_sites_passed": 1}, {"top_eV": 2.72, "neighbours_at_the_top_Å": "N 2.13, O 2.27, Al 2.39, Al 2.44, O 2.55, Al 2.76", "next_site_eV": 1.83, "neighbours_there_Å": "O 1.96, O 2.06, O 2.33, Al 2.59, Al 3.06", "guest_moves_Å": 3.6, "film's_largest_move_Å": 1.2, "lesser_sites_passed": 3}, {"top_eV": 2.8, "neighbours_at_the_top_Å": "O 1.94, O 2.12, Al 2.50, O 2.57, O 2.58, Al 2.75", "next_site_eV": 1.37, "neighbours_there_Å": "O 1.96, O 2.17, O 2.18, O 2.41, O 2.43, O 2.51", "guest_moves_Å": 1.7, "film's_largest_move_Å": 1.9}, {"top_eV": 3.1, "neighbours_at_the_top_Å": "O 2.01, O 2.15, Al 2.42, N 2.60", "next_site_eV": 1.69, "neighbours_there_Å": "O 2.00, O 2.02, O 2.08, Al 2.40, N 2.45", "guest_moves_Å": 1.6, "film's_largest_move_Å": 3.1, "lesser_sites_passed": 4}, {"top_eV": 2.16, "neighbours_at_the_top_Å": "N 1.91, O 1.92, O 2.50, Al 2.52", "next_site_eV": 1.16, "neighbours_there_Å": "O 1.94, N 1.96, O 2.07, O 2.33, Al 2.45", "guest_moves_Å": 2.5, "film's_largest_move_Å": 0.7, "lesser_sites_passed": 1}], "film's_bonds_changed_at_the_end": {"broken": {"Al–O": 5}, "made": {"Al–N": 1, "Al–O": 2}}, "lasting_change_in_the_film_eV": -0.84}}, "cell 2": {"search": "5 paths that a learned potential proposed, 374 pulls and 15 bands met 121 sites and 42 converged saddles, in 12,399 force calls, of which the last 3,792 gained little or nothing.", "barrier_eV": {"r²SCAN": 2.07, "r²SCAN+rVV10": 2.1, "PBEsol": 1.89, "HSE06": 2.37, "DD-PBE0": 2.63}, "r²SCAN": {"lowest_site": {"film's_bonds_changed": {"broken": {"Al–O": 1}, "made": {"Al–O": 1}}, "neighbours_Å": "N 2.13, O 2.20, O 2.21, O 2.27, Al 2.60, Al 2.78", "guest's_Bader_charge_e": 0.79, "cell's_moment_μB": 5.0, "guest's_Hirshfeld_moment_μB": 4.39, "highest_filled_level": {"over_the_film's_valence_edge_eV": 1.84, "share_on_the_guest": 0.27}, "lowest_empty_level": {"over_the_film's_valence_edge_eV": 3.69, "share_on_the_guest": 0.43}, "film's_strain_energy_eV": 5.4, "atoms_within_3.6_Å_of_the_guest_xyz": "N 1.42 1.50 -0.53; O -0.14 -0.44 -2.15; O -1.44 1.61 -0.47; O -1.39 0.08 1.80; Al -1.74 -1.75 0.81; Al 2.69 0.13 -0.39; Al -0.01 2.73 -0.33; Al 1.08 -2.50 0.56; O -2.93 -0.69 -0.01; N 2.61 -1.36 0.76; Al -2.78 1.01 0.76; Al -1.22 -1.88 -2.18; O 1.05 -0.47 3.15; O -1.68 -2.85 -0.70; Al -1.62 1.99 -2.26; Al 1.33 -0.42 -3.17; Al -0.62 -0.22 3.41; O 2.83 -0.21 -2.12; Al 1.47 2.19 -2.37"}, "highest_top": {"distance_from_the_lowest_site_Å": 8.0, "film's_bonds_changed_since_then": {"broken": {"Al–O": 3}, "made": {"Al–O": 2}}, "neighbours_Å": "O 1.93, O 1.99, O 2.32, Al 2.36", "guest's_Bader_charge_e": 0.69, "cell's_moment_μB": 5.0, "guest's_Hirshfeld_moment_μB": 4.26, "highest_filled_level": {"over_the_film's_valence_edge_eV": 3.23, "share_on_the_guest": 0.29}, "film's_strain_energy_eV": 5.45, "atoms_within_3.6_Å_of_the_guest_xyz": "O 1.52 -1.08 0.47; O -1.56 0.48 -1.14; O -1.35 -1.87 0.15; Al -0.12 2.33 0.38; Al 0.35 -2.54 0.59; O -0.30 1.66 2.14; Al -2.48 -0.97 -1.04; Al 2.78 -0.60 -0.65; Al -0.91 1.48 -2.41; O 0.59 0.74 -3.03; O 0.83 -2.92 -1.08; O -1.65 -0.96 2.61; Al 2.53 2.18 0.18; N 2.91 1.14 -1.37; O -1.64 3.06 0.01; O 0.73 -2.33 2.47; N 2.64 1.36 1.92"}, "hops": [{"top_eV": 2.03, "neighbours_at_the_top_Å": "O 1.95, O 1.98, O 2.41, N 2.49, O 2.55, Al 2.61", "next_site_eV": 1.02, "neighbours_there_Å": "O 1.96, O 1.98, O 2.32, O 2.33, Al 2.49", "guest_moves_Å": 5.4, "film's_largest_move_Å": 1.5, "lesser_sites_passed": 3}, {"top_eV": 1.55, "neighbours_at_the_top_Å": "O 2.19, O 2.22, O 2.34, O 2.42, O 2.47, Al 2.55, Al 2.55, N 2.66", "next_site_eV": 0.81, "neighbours_there_Å": "O 2.09, O 2.15, O 2.21, Al 2.57, N 2.65, Al 3.04", "guest_moves_Å": 1.8, "film's_largest_move_Å": 1.7, "lesser_sites_passed": 1}, {"top_eV": 1.4, "neighbours_at_the_top_Å": "O 1.99, O 2.19, O 2.24, O 2.25, O 2.58", "next_site_eV": 1.21, "neighbours_there_Å": "O 2.01, O 2.05, O 2.13, O 2.29, O 2.30", "guest_moves_Å": 1.8, "film's_largest_move_Å": 1.8, "lesser_sites_passed": 1}, {"top_eV": 1.81, "top_is": "the highest point of a pull or a band, as no saddle converged", "neighbours_at_the_top_Å": "O 2.04, O 2.09, O 2.09, O 2.15, O 2.57", "next_site_eV": 1.56, "neighbours_there_Å": "O 1.97, O 2.04, O 2.08, Al 2.58, O 2.64", "guest_moves_Å": 0.8, "film's_largest_move_Å": 0.4}, {"top_eV": 2.07, "neighbours_at_the_top_Å": "O 1.93, O 1.99, O 2.32, Al 2.36", "next_site_eV": 1.04, "neighbours_there_Å": "O 1.99, O 2.00, O 2.06, Al 2.40, O 2.49, O 2.61", "guest_moves_Å": 2.2, "film's_largest_move_Å": 0.9}, {"top_eV": 1.31, "neighbours_at_the_top_Å": "O 1.89, O 1.90, Al 2.45, O 2.53, O 2.65", "next_site_eV": 0.69, "neighbours_there_Å": "N 2.09, O 2.12, O 2.17, O 2.33, O 2.42, Al 2.55", "guest_moves_Å": 2.3, "film's_largest_move_Å": 0.7, "lesser_sites_passed": 1}], "film's_bonds_changed_at_the_end": {"broken": {"Al–O": 2}, "made": {"Al–O": 2}}, "lasting_change_in_the_film_eV": 0.0}}}, "doubts": ["Some of these results are doubtful; see the notes after them."], "notes_on_the_results": {"doubts": ["At the highest top in cell 1, the state in PBEsol has a moment of about 3 μB, but the structure was found with 5.", "At the highest top in cell 1, the program questions the state or energy in PBEsol (changed_orbitals)."]}, "run_times": ["further relaxations at one charge, in r²SCAN at the searches' cutoff, in our DFT code, 2 runs (113 atoms): 110 to 170 s each on one H100.", "a stretch of the search for hops, in r²SCAN at the searches' cutoff, in our DFT code, 4 runs (113 atoms): 492 to 1,654 s each on one H100.", "searches for saddles and their ends with a learned potential, and not DFT, 4 runs (113 atoms): 533 to 637 s each on one shared H100.", "saddles from proposed paths, in r²SCAN at the searches' cutoff, in our DFT code, 2 runs (113 atoms): 195 to 357 s each on one H100.", "single points in r²SCAN, with the search for lower states, in our DFT code, 7 runs (112 to 113 atoms): 97 to 628 s each on 8 vCPUs (AMD EPYC 9755).", "single points in r²SCAN, then r²SCAN+rVV10, then PBEsol, with the search for lower states, in our DFT code, 5 runs (113 atoms): 190 to 246 s each on 8 vCPUs (AMD EPYC 9755).", "single points in HSE06, then DD-PBE0, with the search for lower states, in our DFT code, 5 runs (113 atoms): 31 to 45 s each on one H100.", "relaxations of the film with the guest taken out, in r²SCAN at the searches' cutoff, in our DFT code, 2 runs (112 atoms): 188 to 220 s each on 4 vCPUs (AMD EPYC 9755)."]}